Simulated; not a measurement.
{"formula": "La2TaO4Cl3", "space_group": "Pmmn", "property": "band gap", "method": {"name": "HSE06, without phonons or spin–orbit coupling, but for the values that name the coupling", "program": "dft"}, "notes": ["The change that spin–orbit coupling makes to the gap is from HSE06 made self-consistent with it.", "Coordinates of k are in the reciprocal axes of the conventional cell."], "structure": {"origin_choice": 2, "cell": {"a": 3.964, "b": 15.638, "c": 18.081}, "sites": [["La", "2a", 0.25, 0.25, 0.1324], ["La", "2a", 0.25, 0.25, 0.6556], ["La", "4e", 0.25, 0.0754, 0.386], ["La", "4e", 0.25, 0.5993, 0.1011], ["Ta", "2b", 0.25, 0.75, 0.5158], ["Ta", "4e", 0.25, 0.5581, 0.7968], ["O", "2a", 0.25, 0.25, 0.4911], ["O", "2b", 0.25, 0.75, 0.4097], ["O", "4e", 0.25, 0.0445, 0.8572], ["O", "4e", 0.25, 0.0507, 0.1981], ["O", "4e", 0.25, 0.5586, 0.6942], ["O", "4e", 0.25, 0.6477, 0.5687], ["O", "4e", 0.25, 0.6653, 0.8405], ["Cl", "2a", 0.25, 0.25, 0.3004], ["Cl", "2a", 0.25, 0.25, 0.8517], ["Cl", "2b", 0.25, 0.75, 0.9996], ["Cl", "4e", 0.25, 0.0636, 0.5618], ["Cl", "4e", 0.25, 0.0826, 0.0267], ["Cl", "4e", 0.25, 0.6324, 0.2734]], "relaxed_in": "r²SCAN", "starting_structure": "a calculated one from the Materials Project"}, "values": {"band_gap_eV": 5.31, "gap_type": "direct", "valence_top_at": "Γ", "conduction_bottom_at": "Γ", "least_direct_gap_eV": 5.31, "band_gap_with_spin_orbit_eV": 5.25, "least_direct_gap_with_spin_orbit_eV": 5.25}, "ground_state": {"method": "r²SCAN", "program": "dft", "energy_above_hull_meV_per_atom": 7, "band_gap_eV": 4.35, "band_gap_with_spin_orbit_eV": 4.28, "magnetic_order": "none"}, "notes_on_the_results": {"notes": ["The conduction bands are as low at the zone-boundary point k = (0, 0, 0.5), to within 0.01 eV."], "on_the_method": {"known_error": "In our tests on 35 oxides of early transition metals to which it gave over 4 eV, HSE06's gap was always wider than the measured one, mostly an edge of absorption, by 1.0 eV on average."}}, "run_times": {"this_property": ["HSE06 single point with band energies, 2 runs (60 atoms, 6 k-points): 70 s (bands at 1 k-point) and 2.0 min (bands at 8 k-points) on 32 vCPUs (Intel Xeon).", "HSE06+SOC single point with band energies (60 atoms, 6 k-points, bands at 1 k-point): 7.9 min on 32 vCPUs (Intel Xeon).", "Together these used 5.9 vCPU-hours."]}}